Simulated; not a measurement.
{"formula": "MoS2", "space_group": "P6_3/mmc", "property": "a dopant's or impurity's charge states, levels and formation energy", "of": {"defect": "Sr on Mo's site"}, "series": ["Guests on Mo's site in MoS2 (P6_3/mmc)", "Sr on Mo's site in different crystals"], "results": {"r²SCAN+rVV10": {"method": {"name": "r²SCAN+rVV10 supercell at one k-point, searched from several starting structures in PBEsol, corrected for its size, and set against HSE06's band edges, with the energies of the states that are stable or nearly so from a larger supercell of 114 atoms at four k-points", "program": "VASP 6.6.1 for the supercells and the alignment of the band edges, and our DFT code for the host's permittivities, gap in HSE06 and competing phases, with our own scripts for the search, the relaxations and the size correction", "known_error": "As it's run here, against 16 measured levels of s and p elements on a site (12 in Si or Ge), this method was 0.09 eV off on average, or 7% of the gap (34% at worst), where guessing mid-gap is 31% off. That passed our mark. It gave no value for 2 more. The tests of the method as it's run here weren't blind: the calculation, and our rules for which values count, were refined after results on those cases had been seen, though nothing was fitted to them. Formation energies were checked only for 8 interstitial 3d metals in Si, and were 0.43 eV (16%) from measured ones on average, and mostly too low.", "formation_energies": "They are VASP's, all lowered by 0.06 eV, which is our DFT code's difference from it on single points at a charge of −2, each with its own elements. That is because VASP's PAW files here are lighter."}, "values": {"host_band_gap_in_HSE06_eV": 1.48, "stable_charges": null, "transition_levels": [{"charges": "0/-1", "above_valence_band_eV": null, "below_conduction_band_eV": null}, {"charges": "-1/-2", "above_valence_band_eV": 0.66, "below_conduction_band_eV": 0.82}], "formation_energy_with_fermi_level_at_valence_band_top_eV": {"0": null, "-1": 6.39, "-2": 7.04}, "formation_energy_with_fermi_level_in_mid_gap_eV": null, "growth_for_these_energies": {"favours_the_defect": "most", "chemical_potentials_from_elements_at_0_K_eV": {"Sr": -4.94, "Mo": -2.97}, "in_equilibrium_with": ["elemental S", "solid SrS from the Materials Project"]}, "capture_of_a_carrier": {"check_of_the_relaxation_energy": {"method": "r²SCAN+rVV10 in VASP, on its own structures, corrected for each cell's size", "in_the_first_supercell_at_one_k_point_eV": 0.04, "in_114_atoms_with_four_k_points_eV": 0.02}, "charge_before": -1, "captures": "electron", "zero_phonon_line_eV": 0.82, "relaxation_energy_eV": 0.04, "mean_phonon_energy_meV": null, "huang_rhys_factor": null, "classical_barrier_to_nonradiative_capture_eV": null, "emission_peak_if_radiative_eV": 0.78, "emission_width_at_300_K_eV": 0.11}}, "bader_charges": {"method": "Bader's partition of r²SCAN+rVV10's density in our DFT code, on VASP's structures and spins, in units of e. They are usually much smaller than formal charges.", "by_the_cell's_charge": {"0": {"guest": 1.3, "atom_that_it_replaces": 1.32, "nearest_neighbours": [{"element": "S", "count": 6, "mean_charge": -0.71, "in_the_perfect_crystal": -0.66}]}, "−1": {"guest": 1.28, "atom_that_it_replaces": 1.32, "nearest_neighbours": [{"element": "Mo", "count": 2, "mean_charge": 1.32, "in_the_perfect_crystal": 1.32}, {"element": "S", "count": 6, "mean_charge": -0.75, "in_the_perfect_crystal": -0.66}]}, "−2": {"guest": 1.26, "atom_that_it_replaces": 1.32, "nearest_neighbours": [{"element": "Mo", "count": 2, "mean_charge": 1.3, "in_the_perfect_crystal": 1.32}, {"element": "S", "count": 6, "mean_charge": -0.78, "in_the_perfect_crystal": -0.66}]}, "−3": {"guest": 1.25, "atom_that_it_replaces": 1.32, "nearest_neighbours": [{"element": "Mo", "count": 3, "mean_charge": 1.26, "in_the_perfect_crystal": 1.32}, {"element": "S", "count": 6, "mean_charge": -0.81, "in_the_perfect_crystal": -0.66}]}}}, "second_code": {"method": "Our DFT code repeated the stable states in r²SCAN+rVV10 as single points on VASP's structures and spins, with its own PAW files and its own energies of the elements. It then searched each for a lower electronic state, with the spin free and the atoms held. The structures, the band edges, any change in a larger supercell and any hydrogen-like estimate are taken from the first calculation, so those aren't checked.", "levels_above_valence_band": {"(−1/−2)": {"VASP_eV": 0.66, "dft_eV": 0.64, "difference_as_percent_of_the_gap": -1.2}}, "search_by_charge": {"0": "It found no state more than 0.05 eV lower.", "−1": "It found no state more than 0.05 eV lower.", "−2": "It found no state more than 0.05 eV lower.", "−3": "It found no state more than 0.05 eV lower."}}, "g0w0": {"method": "Our DFT code ran G₀W₀ from r²SCAN, without spin–orbit coupling, on the host's own cell, with a k-mesh of 5×5×2, and on the defect's closed shells, with the supercell's 54 sites and one k-point. A closed shell's quasiparticle gives the level with the atoms held, and our own code corrects that for the cell's size, taking its charge as a point. It also adds the change that treating the layers as dielectric slabs makes to r²SCAN+rVV10's level in that cell. VASP's energy of the relaxation that follows is added where an electron leaves, and subtracted where one arrives. A level that takes several electrons at once is the mean of its steps. These levels weren't converged in the cell's size or checked against measurements, and a d or f level can depend strongly on the functional from which G₀W₀ starts.", "host's_gap_eV": 1.41, "levels": {"(−1/−2)": {"r²SCAN+rVV10's_level_as_percent_of_HSE06's_gap": 45, "doubt": "Our DFT code warned of this quasiparticle, or it mixes several of r²SCAN's orbitals.", "G₀W₀'s_level_above_its_valence_band_eV": 0.64, "as_percent_of_its_gap": 46, "steps": [{"from_charge": -2, "to_charge": -1, "G₀W₀'s_level_with_the_atoms_held_eV": 0.67, "r²SCAN+rVV10's_relaxation_energy_eV": 0.06, "change_in_a_larger_supercell_eV": -0.08}]}}}}, "HSE06": {"method": {"name": "HSE06 supercell at one k-point, with the atoms relaxed from where r²SCAN+rVV10 left them after a search in PBEsol, and corrected for its size, with r²SCAN+rVV10's changes of energy in a larger supercell of 114 atoms at four k-points", "program": "Our DFT code, after the semilocal runs in VASP 6.6.1, with our own scripts for the search, the relaxations and the size correction", "known_error": "As it's run here, against 18 measured levels of s and p elements on a site (13 in Si or Ge), this method was 0.08 eV off on average, or 9% of the gap (36% at worst), and mostly too high, where guessing mid-gap is 32% off. That passed our mark. The tests of the method as it's run here weren't blind: the calculation, and our rules for which values count, were refined after results on those cases had been seen, though nothing was fitted to them."}, "values": {"host_band_gap_eV": 1.35, "stable_charges": null, "transition_levels": [{"charges": "0/-1", "above_valence_band_eV": null, "below_conduction_band_eV": null}, {"charges": "-1/-2", "above_valence_band_eV": 0.52, "below_conduction_band_eV": 0.83}], "capture_of_a_carrier": {"check_of_the_relaxation_energy": {"method": "r²SCAN+rVV10 in VASP, on its own structures, corrected for each cell's size", "in_the_first_supercell_at_one_k_point_eV": 0.04, "in_114_atoms_with_four_k_points_eV": 0.02}, "charge_before": -1, "captures": "electron", "zero_phonon_line_eV": 0.83, "relaxation_energy_eV": 0.02, "mean_phonon_energy_meV": null, "huang_rhys_factor": null, "classical_barrier_to_nonradiative_capture_eV": null, "emission_peak_if_radiative_eV": 0.81, "emission_width_at_300_K_eV": 0.08}}}, "DD-RSH-CAM": {"method": {"name": "DD-RSH-CAM supercell at one k-point, with the atoms relaxed from where r²SCAN+rVV10 left them after a search in PBEsol, and corrected for its size, with r²SCAN+rVV10's changes of energy in a larger supercell of 114 atoms at four k-points", "program": "Our DFT code, after the semilocal runs in VASP 6.6.1, with our own scripts for the search, the relaxations and the size correction", "known_error": "As it's run here, against 16 measured levels of s and p elements on a site (13 in Si or Ge), this method was 0.10 eV off on average, or 10% of the gap (42% at worst), and mostly too high, where guessing mid-gap is 31% off. That passed our mark. It gave no value for 2 more. The tests of the method as it's run here weren't blind: the calculation, and our rules for which values count, were refined after results on those cases had been seen, though nothing was fitted to them."}, "values": {"host_band_gap_eV": 1.38, "stable_charges": null, "transition_levels": [{"charges": "0/-1", "above_valence_band_eV": null, "below_conduction_band_eV": null}, {"charges": "-1/-2", "above_valence_band_eV": 0.54, "below_conduction_band_eV": 0.84}], "capture_of_a_carrier": {"check_of_the_relaxation_energy": {"method": "r²SCAN+rVV10 in VASP, on its own structures, corrected for each cell's size", "in_the_first_supercell_at_one_k_point_eV": 0.04, "in_114_atoms_with_four_k_points_eV": 0.02}, "charge_before": -1, "captures": "electron", "zero_phonon_line_eV": 0.84, "relaxation_energy_eV": 0.02, "mean_phonon_energy_meV": null, "huang_rhys_factor": null, "classical_barrier_to_nonradiative_capture_eV": null, "emission_peak_if_radiative_eV": 0.82, "emission_width_at_300_K_eV": 0.08}}}}, "agreement": "This defect has no settled list of stable charges in r²SCAN+rVV10, HSE06 or DD-RSH-CAM, so the functionals aren't compared on those, or on whether it has donor or acceptor levels. The one level that can be compared is (−1/−2): r²SCAN+rVV10, HSE06 and DD-RSH-CAM put it 45%, 39% and 39% of the way up their gaps, and differ by 6% of the gap. Levels that aren't settled in r²SCAN+rVV10, HSE06 and DD-RSH-CAM are left out of this comparison, and may differ more. These results aren't independent: the hybrids start from r²SCAN+rVV10's structures and spins, or from each other's, and try no other charge, and r²SCAN+rVV10 takes HSE06's band edges.", "explaining_quantities": {"about": "These are for the first supercell, and the charges that came out stable, except those whose energy is only an estimate. Each functional relaxes from the last one's structure, and stops once it's predicted to gain under 8 meV more (16 in r²SCAN, after its first step), so distances may be a few hundredths of an Å off its own minimum, or still the last one's. One k-point can split bonds that should be equal, by as much as 6% for a soft centre in a narrow gap, and so a splitting of that size doesn't show a real distortion. A guest's move off its site may be false too. Orbitals are Kohn–Sham ones at the supercell's one k-point, which misses the band edges, and count from that functional's own valence-band top with no correction for the cell's charge, so they aren't transition levels. The nearest atoms needn't all be bonded.", "host_band_edges_on_r²SCAN+rVV10's_structure_with_the_mean_potentials_aligned": {"r²SCAN+rVV10": {"valence_band_top_eV": 0.0, "conduction_band_bottom_eV": 1.02}, "HSE06": {"valence_band_top_eV": -0.29, "conduction_band_bottom_eV": 1.19}}, "host_static_permittivity_in_r²SCAN_principal_values": [5.8, 14.8, 14.8], "r²SCAN+rVV10": {"moments_and_shares": "within VASP's atomic spheres", "nearest_atoms_of_the_replaced_atom_Å": {"S": [2.4, 2.4, 2.4, 2.4, 2.4, 2.41]}, "by_charge": {"0": {"is_settled": false, "nearest_atoms_Å": {"S": [2.62, 2.62, 2.62, 2.76, 2.77, 2.78], "Mo": [3.25, 3.25]}, "guest_off_its_site_Å": 0.33, "largest_move_of_a_host_atom_Å": 0.46, "the_cell's_moment_μB": 0, "highest_filled_orbital": {"eV": -0.36, "percent_on_the_guest": 1}, "lowest_empty_orbital": {"eV": -0.08, "percent_on_the_guest": 3}}, "-1": {"is_settled": false, "nearest_atoms_Å": {"S": [2.67, 2.67, 2.68, 2.68, 2.68, 2.68], "Mo": [3.24, 3.24, 3.26, 3.26, 3.27, 3.28]}, "guest_off_its_site_Å": 0.02, "largest_move_of_a_host_atom_Å": 0.31, "the_cell's_moment_μB": 1, "moment_on_the_guest_μB": 0.04, "highest_filled_orbital": {"eV": -0.09, "percent_on_the_guest": 4}, "lowest_empty_orbital": {"eV": 0.36, "percent_on_the_guest": 4}}, "-2": {"is_settled": false, "no_atom_moved_in_this_functional": true, "nearest_atoms_Å": {"S": [2.66, 2.66, 2.67, 2.67, 2.68, 2.68], "Mo": [3.23, 3.23, 3.25, 3.25, 3.26, 3.26]}, "guest_off_its_site_Å": 0.03, "largest_move_of_a_host_atom_Å": 0.31, "the_cell's_moment_μB": 0, "highest_filled_orbital": {"eV": 0.43, "percent_on_the_guest": 4}, "lowest_empty_orbital": {"eV": 0.78, "percent_on_the_guest": 5}}, "-3": {"is_settled": false, "no_atom_moved_in_this_functional": true, "nearest_atoms_Å": {"S": [2.66, 2.66, 2.67, 2.68, 2.68, 2.68], "Mo": [3.23, 3.23, 3.25, 3.25, 3.26, 3.26]}, "guest_off_its_site_Å": 0.02, "largest_move_of_a_host_atom_Å": 0.3, "the_cell's_moment_μB": 1, "moment_on_the_guest_μB": 0.04, "highest_filled_orbital": {"eV": 0.84, "percent_on_the_guest": 5}, "lowest_empty_orbital": {"eV": 1.05, "percent_on_the_guest": 4}}}}, "HSE06": {"moments_and_shares": "Hirshfeld's and Voronoi's, in our DFT code", "nearest_atoms_of_the_replaced_atom_Å": {"S": [2.39, 2.39, 2.39, 2.39, 2.39, 2.39]}, "by_charge": {"-1": {"is_settled": false, "nearest_atoms_Å": {"S": [2.67, 2.67, 2.68, 2.68, 2.68, 2.68], "Mo": [3.25, 3.26, 3.26, 3.27, 3.27, 3.28]}, "guest_off_its_site_Å": 0.02, "largest_move_of_a_host_atom_Å": 0.33, "the_cell's_moment_μB": 1, "moment_on_the_guest_μB": 0.06, "highest_filled_orbital": {"eV": -0.15, "percent_on_the_guest": 4}, "lowest_empty_orbital": {"eV": 0.83, "percent_on_the_guest": 5}}, "-2": {"is_settled": false, "nearest_atoms_Å": {"S": [2.65, 2.65, 2.67, 2.66, 2.67, 2.67], "Mo": [3.24, 3.24, 3.26, 3.26, 3.27, 3.27]}, "guest_off_its_site_Å": 0.02, "largest_move_of_a_host_atom_Å": 0.3, "the_cell's_moment_μB": 0, "highest_filled_orbital": {"eV": 0.41, "percent_on_the_guest": 5}, "lowest_empty_orbital": {"eV": 1.3, "percent_on_the_guest": 5}}, "-3": {"is_settled": false, "no_atom_moved_in_this_functional": true, "nearest_atoms_Å": {"S": [2.65, 2.65, 2.66, 2.66, 2.67, 2.67], "Mo": [3.23, 3.23, 3.25, 3.25, 3.26, 3.26]}, "guest_off_its_site_Å": 0.02, "largest_move_of_a_host_atom_Å": 0.3, "the_cell's_moment_μB": 1, "moment_on_the_guest_μB": 0.06, "highest_filled_orbital": {"eV": 0.97, "percent_on_the_guest": 5}, "lowest_empty_orbital": {"eV": 1.42, "percent_on_the_guest": 0}}}}, "DD-RSH-CAM": {"moments_and_shares": "Hirshfeld's and Voronoi's, in our DFT code", "nearest_atoms_of_the_replaced_atom_Å": {"S": [2.39, 2.39, 2.39, 2.39, 2.39, 2.39]}, "by_charge": {"0": {"is_settled": false, "nearest_atoms_Å": {"S": [2.63, 2.63, 2.63, 2.75, 2.78, 2.78], "Mo": [3.26, 3.26]}, "guest_off_its_site_Å": 0.33, "largest_move_of_a_host_atom_Å": 0.48, "the_cell's_moment_μB": 0, "highest_filled_orbital": {"eV": -0.4, "percent_on_the_guest": 1}, "lowest_empty_orbital": {"eV": 0.32, "percent_on_the_guest": 4}}, "-1": {"is_settled": false, "nearest_atoms_Å": {"S": [2.67, 2.67, 2.68, 2.68, 2.69, 2.69], "Mo": [3.25, 3.25, 3.26, 3.27, 3.27, 3.28]}, "guest_off_its_site_Å": 0.02, "largest_move_of_a_host_atom_Å": 0.33, "the_cell's_moment_μB": 1, "moment_on_the_guest_μB": 0.06, "highest_filled_orbital": {"eV": -0.14, "percent_on_the_guest": 4}, "lowest_empty_orbital": {"eV": 0.84, "percent_on_the_guest": 5}}, "-2": {"is_settled": false, "nearest_atoms_Å": {"S": [2.66, 2.66, 2.67, 2.67, 2.67, 2.67], "Mo": [3.24, 3.24, 3.26, 3.26, 3.27, 3.27]}, "guest_off_its_site_Å": 0.02, "largest_move_of_a_host_atom_Å": 0.3, "the_cell's_moment_μB": 0, "highest_filled_orbital": {"eV": 0.4, "percent_on_the_guest": 5}, "lowest_empty_orbital": {"eV": 1.3, "percent_on_the_guest": 5}}, "-3": {"is_settled": false, "no_atom_moved_in_this_functional": true, "nearest_atoms_Å": {"S": [2.65, 2.65, 2.66, 2.66, 2.67, 2.67], "Mo": [3.23, 3.23, 3.25, 3.25, 3.26, 3.26]}, "guest_off_its_site_Å": 0.02, "largest_move_of_a_host_atom_Å": 0.3, "the_cell's_moment_μB": 1, "moment_on_the_guest_μB": 0.06, "highest_filled_orbital": {"eV": 0.92, "percent_on_the_guest": 5}, "lowest_empty_orbital": {"eV": 1.45, "percent_on_the_guest": 0}}}}}, "structure": {"host": {"relaxed_in": "r²SCAN+rVV10", "relaxed_by": "our DFT code", "cell": {"a": 3.173, "c": 12.436}, "sites": [["Mo", "2c", "1/3", "2/3", 0.25], ["S", "4f", "1/3", "2/3", 0.6249]], "starting_structure": "a measured one from the Crystallography Open Database"}, "defect_in_r²SCAN+rVV10": {"supercell_vectors_Å": [[9.52, 0.0, 0.0], [4.76, 8.244, 0.0], [0.0, 0.0, 12.436]], "the_16_nearest_atoms_from_the_guest_by_charge_Å": {"0, not settled": [["S", -0.08, 2.23, -1.37], ["S", 1.89, -1.19, -1.37], ["S", -1.94, -1.12, -1.37], ["S", -1.74, -1.01, 1.88], ["S", 1.71, -1.06, 1.91], ["S", -0.06, 2.01, 1.92], ["Mo", 1.49, 2.86, 0.38], ["Mo", 3.22, -0.15, 0.39], ["Mo", -1.67, 2.83, 0.32], ["Mo", 1.61, -2.87, 0.31], ["Mo", -3.3, -0.09, 0.34], ["Mo", -1.71, -2.82, 0.34], ["S", 3.01, 1.74, -1.15], ["S", -3.23, 1.79, -1.19], ["S", -0.06, -3.71, -1.19], ["S", 3.06, 1.76, 1.9]], "-1, not settled": [["S", -1.82, -1.06, -1.64], ["S", -1.81, -1.06, 1.65], ["S", -0.01, 2.11, -1.64], ["S", 1.82, -1.08, -1.65], ["S", 1.81, -1.08, 1.65], ["S", -0.01, 2.11, 1.65], ["Mo", 1.56, 2.84, 0.0], ["Mo", 3.24, -0.09, 0.0], ["Mo", -3.26, -0.07, 0.0], ["Mo", -1.67, -2.8, 0.0], ["Mo", -1.6, 2.85, 0.01], ["Mo", 1.67, -2.82, 0.0], ["S", 3.14, 1.8, -1.52], ["S", 3.14, 1.8, 1.53], ["S", -3.16, 1.81, -1.52], ["S", -3.16, 1.81, 1.53]], "-2, not settled": [["S", -1.81, -1.04, -1.65], ["S", -1.81, -1.04, 1.66], ["S", 1.84, -1.03, -1.64], ["S", 1.84, -1.03, 1.64], ["S", 0.02, 2.13, -1.63], ["S", 0.02, 2.12, 1.64], ["Mo", -3.23, -0.02, 0.0], ["Mo", -1.65, -2.78, 0.0], ["Mo", 1.7, -2.77, 0.0], ["Mo", 3.25, -0.02, 0.0], ["Mo", -1.55, 2.87, 0.01], ["Mo", 1.6, 2.84, 0.01], ["S", 0.03, -3.61, -1.52], ["S", 0.03, -3.61, 1.53], ["S", -3.13, 1.85, -1.52], ["S", -3.13, 1.85, 1.53]], "-3, not settled": [["S", -1.8, -1.03, -1.67], ["S", -1.8, -1.03, 1.67], ["S", 1.83, -1.03, -1.65], ["S", 1.83, -1.03, 1.66], ["S", 0.02, 2.11, 1.65], ["S", 0.02, 2.11, -1.65], ["Mo", -1.65, -2.78, 0.0], ["Mo", -3.23, -0.02, 0.0], ["Mo", 1.69, -2.77, 0.0], ["Mo", -1.56, 2.86, 0.0], ["Mo", 3.26, -0.03, 0.0], ["Mo", 1.6, 2.84, 0.0], ["S", 0.02, -3.62, -1.52], ["S", 0.02, -3.62, 1.53], ["S", -3.13, 1.84, 1.53], ["S", -3.13, 1.84, -1.53]]}}}, "notes": {"on all the methods": ["Charges from 0 to −4 were calculated, in a supercell of 54 atoms whose images lie 9.5 Å apart. There, at one mean-value k-point, away from Γ, VASP relaxed 43 defect structures with PBEsol, and then, with r²SCAN+rVV10, the best at each charge that the defect held. A relaxation stops, often at its first step in the second functional, once it is predicted to gain under 4 meV more in the first or 8 meV in the second (16 after its first step), and that gain is counted. One that runs out of steps may have up to 50 meV left. The size correction (after Kumagai and Oba) uses a static permittivity of 5.8 to 14.8 by axis. That correction takes the crystal as uniform, and served for the search's comparisons of sites, structures and spins in PBEsol and r²SCAN+rVV10, and for relaxation energies. For the formation energies and levels it was then replaced, in each functional and supercell, by a like correction for a Gaussian charge in a stack of dielectric slabs, one for each layer, with 0.7 Å of vacuum between them and the same overall permittivities. That includes a dipole across the nearest gap between layers, whose size was matched to the far atoms' potentials. None of the tests against measurements used the slabs. Of the structures in PBEsol, 20 began from random distortions, at charges of 0, −1, −2, −3 and −4. Where PBEsol left other forms near the best there, the lowest few were relaxed in r²SCAN+rVV10 too. That stage found no clearly lower state that is counted.", "At a charge of −1 and −2 the larger supercell changed the energy by far more than is usual, so the two cells may have relaxed to different structures, and the energies and levels there are less sure.", "Only the nearest neighbours are listed, so longer bonds may be left out.", "Every value leaves out spin–orbit coupling, which in r²SCAN+rVV10 hardly changes the host's gap.", "The host was relaxed with its symmetry kept. On a coarser k-mesh that both codes took, VASP's gap with the supercell's PAW files differs from our DFT code's in HSE06 by +0.013 eV (+0.9%), and in DD-RSH-CAM by +0.011 eV (+0.7%).", "DD-RSH-CAM's share of exact exchange comes from the electronic permittivity in r²SCAN, and wasn't made self-consistent. Fitted to the screening in the random-phase approximation on r²SCAN's bands, its inverse range is 1.39 Å⁻¹.", "The search can still miss a lower structure. In 91 settled defects of a random sample, twelve further random starting structures at each charge that they held lowered the least energy at some Fermi level by over 0.1 eV in 11, in r²SCAN's first supercell. The median of those falls was 0.4 eV (17% of the gap), and the largest 1.9 eV. Counting unstable charges too, 27 of 424 states fell by over 0.1 eV. This record's values include no such further random structures.", "To scale any error here, 0.1 eV is 6.8% of this crystal's gap in HSE06. The tests and other runs of ours that the methods' notes cite mostly used earlier builds of the programs."], "on r²SCAN+rVV10": ["Aligned by the mean electrostatic potential, HSE06's valence-band top lies 0.29 eV below r²SCAN+rVV10's, and its conduction-band bottom 0.17 eV above r²SCAN+rVV10's, whose gap is 1.02 eV with the supercell's settings. Unless it is said below, a deep level stays put while those edges move, so its depth changes by that edge's shift.", "With r²SCAN+rVV10, VASP also relaxed the states that are stable or nearly so in a larger supercell, of 114 atoms whose images lie 13.8 Å apart, and corrected them likewise. That changed their energies by −0.67 eV at −1, −0.74 eV at −2 and −0.70 eV at −3. In that cell they and the perfect crystal were last relaxed with four k-points in place of one, which by itself changed their energies by up to 0.01 eV. One more state was run in that cell, but at a charge of 0, a filled level lies too near an empty one there to be sure that it holds its electrons, so its energy is less sure. The results include those changes, while the structures and the relaxation that follows a capture are the first cell's. Any other charge takes the change of the nearest one that was repeated. Counting from the valence-band top, the first cell alone gave (0/−1) at 0.19 eV; (−1/−2) at 0.74 eV; (−2/−3) at 1.31 eV. Not all of that is settled. A still larger cell might move the formation energy by up to as much again, either way.", "At a charge of −2, it has 6 S at 2.67 Å and 2 Mo at 3.23 Å, where Mo had 6 S at 2.40 Å and 2 Mo at 3.17 Å. At a charge of −1, with one unpaired electron and 79% of the atoms' spin on five Mo, it has 6 S at 2.67 Å and 2 Mo at 3.24 Å, where Mo had 6 S at 2.40 Å and 2 Mo at 3.17 Å. At a charge of −3, with one unpaired electron and 61% of the atoms' spin on four Mo, it has 6 S at 2.67 Å and 3 Mo at 3.24 Å, where Mo had 6 S at 2.40 Å and 3 Mo at 3.17 Å. At a charge of 0, it has 6 S at 2.62 to 2.78 Å, where Mo had 6 S at 2.40 Å, and lies 0.3 Å off the site.", "At a charge of −1 the defect can capture an electron from the conduction-band bottom, which frees 0.82 eV. The atoms then move, by 1.0 amu^½ Å in mass-weighted distance, and give 0.04 eV to phonons, so the emission peaks at 0.78 eV. They relax too little within the cell for the phonons' energy to be told from noise, but by a classical estimate the band is 0.11 eV wide at half its height at 300 K. As it came, that energy is 28 meV, for a Huang–Rhys factor of 1.5, which is only for information. The two states' parabolas cross 3.6 eV up, which is the classical barrier to capture without light. Any error in HSE06's gap passes into these energies. With so little relaxation the barrier can't be told from noise either. In our tests of an earlier version of this method in GaN, emission peaks were 0.15 to 0.9 eV too low, or 4 to 26% of its gap.", "Each layer's mean position in its plane was held, since in a supercell one defect can make whole layers slide, as it couldn't in a large crystal. The spin isn't settled, since in the first supercell, with three unpaired electrons the charge of −1 lies only about 0.15 eV higher than with one; and with two unpaired electrons the charge of −2 lies only about 0.01 eV higher than with none. No run was made at a positive charge, since the search stops where PBEsol shows no level of the defect's own for more holes, so such a state isn't ruled out. No sure result came of the search for a distortion that traps a hole at a charge of −2, so a lower state at a charge of −1 may have been missed.", "At a charge of −3 the last electron lies on the host, is repelled by the defect, and is bound by less than the conduction-band bottom moves from r²SCAN to HSE06, so that charge isn't counted. At a charge of 0 the larger supercell gave no usable energy for its lowest state, so that charge's energy and levels aren't settled. That charge may be the lowest in mid-gap, so the energy there isn't settled. Whether a charge more negative than −2 is stable isn't known, since that turns on an energy that this method can't give.", "These numbers aren't settled, and are only for information. The charges that came out stable are 0, −1, −2 and −3. With the Fermi level at the valence-band top, the formation energy came out at 6.20 eV at a charge of 0, 8.40 eV at −3 and 10.54 eV at −4. Counted from the valence-band top, the runs put the level (0/−1) at 0.19 eV and the level (−2/−3) at 1.36 eV. In mid-gap the formation energy came out at 5.57 eV.", "The chemical potentials rest on energies at 0 K in r²SCAN+rVV10, by our DFT code, of the elements, the host and any competing phases, each relaxed within its symmetry and searched for lower magnetic states in small cells. Those phases were picked from lists of known and predicted crystals by earlier calculations and learned potentials' estimates, so one may have been missed. Unmeasured cells that seem to be only the host with a little of the guest weren't counted.", "This Sr has no valence electron left to give once the defect's charge is −2, so at 0 the further holes are on the host's atoms."], "on HSE06": ["Our DFT code then relaxed the perfect cell and seven of the defect's structures in HSE06, on the same lattice but without dispersion forces. The perfect cell's atoms moved by up to 0.02 Å, which gained 0.14 eV, and the defect's structures were given the same moves beforehand. The valence-band top and the gap of 1.35 eV are HSE06's by our DFT code for the crystal's own cell, whose atoms were relaxed likewise, but on a k-mesh and with its symmetry kept. That narrowed the gap by 0.13 eV.", "The study in r²SCAN has these doubts. At a charge of −3 the last electron lies on the host, is repelled by the defect, and is bound by less than the conduction-band bottom moves from r²SCAN to HSE06, so that charge isn't counted. At a charge of 0 the larger supercell gave no usable energy for its lowest state, so that charge's energy and levels aren't settled. That charge may be the lowest in mid-gap, so the energy there isn't settled. Whether a charge more negative than −2 is stable isn't known, since that turns on an energy that this method can't give. The hybrid started only from its structures, so a level beside a charge of 0 isn't settled here either.", "A charge of −3 isn't counted, since in r²SCAN the last carrier at −3 lies on the host, and is repelled by the defect.", "At each structure's end our DFT code searched for a lower electronic state, with the net spin free. The atoms were held in that search, so it can miss a state that is lower only once they have moved. At a charge of −2 the state that counts is that search's, with opposed moments and no net spin, and lies 0.04 eV below the state with no net spin from which the search began, which is part of its gain on relaxing. At a charge of −4 the state that counts is that search's, with opposed moments and no net spin, and lies 0.14 eV below the state with no net spin from which the search began, which is part of its gain on relaxing.", "With r²SCAN+rVV10, VASP also relaxed the states that are stable or nearly so in a larger supercell, of 114 atoms whose images lie 13.8 Å apart, and corrected them likewise. That changed their energies by −0.67 eV at −1, −0.74 eV at −2 and −0.70 eV at −3. In that cell they and the perfect crystal were last relaxed with four k-points in place of one, which by itself changed their energies by up to 0.01 eV. One more state was run in that cell, but at a charge of 0, a filled level lies too near an empty one there to be sure that it holds its electrons, so its energy is less sure. HSE06 wasn't run in that cell, and its energies at those charges are given the same changes. Any other charge takes the change of the nearest one that was repeated.", "As the Fermi level rises through the gap, the defect's charge seems to go from 0 to −1, then −2, then −3. (0/−1) isn't settled: at a charge of 0, a further hole may well be held like the one before it, but this method can't show by how much. (−1/−2) lies 0.52 eV above the valence-band top and 0.83 eV below the conduction-band bottom. (−2/−3) isn't settled, and came out 1.23 eV above the valence-band top and 0.11 eV below the conduction-band bottom. It isn't known whether the defect can turn positive.", "Counting from the valence-band top, the study from r²SCAN+rVV10's energies, in HSE06's gap of 1.48 eV on r²SCAN's structure, has (0/−1) at 0.19 eV; (−1/−2) at 0.66 eV; (−2/−3) at 1.36 eV. Not all of that study's levels are settled.", "At a charge of −2, it has 6 S at 2.66 Å, where Mo had 6 S at 2.39 Å. At a charge of −1, with one unpaired electron and 85% of the atoms' spin on six Mo, it has 6 S at 2.68 Å and 1 Mo at 3.25 Å, where Mo had 6 S at 2.39 Å and 1 Mo at 3.17 Å. At a charge of −3, with one unpaired electron and 54% of the atoms' spin on four Mo, it has 6 S at 2.66 Å and 2 Mo at 3.23 Å, where Mo had 6 S at 2.39 Å and 2 Mo at 3.17 Å.", "The defect's own relaxation in HSE06 gained 0.02 eV at 0, 0.01 eV at −1, 0.05 eV at −2, 0.00 eV at −3 and 0.15 eV at −4.", "At a charge of −1 the defect can capture an electron from the conduction-band bottom, which frees 0.83 eV. The atoms then move, by 0.7 amu^½ Å in mass-weighted distance, and give 0.02 eV to phonons, so the emission peaks at 0.81 eV. They relax too little within the cell for the phonons' energy to be told from noise, but by a classical estimate the band is 0.08 eV wide at half its height at 300 K. As it came, that energy is 32 meV, for a Huang–Rhys factor of 0.7, which is only for information. The two states' parabolas cross 7.8 eV up, which is the classical barrier to capture without light. Any error in HSE06's gap passes into these energies. With so little relaxation the barrier can't be told from noise either. This hybrid's light, as it's calculated here, wasn't checked against measurement.", "Each layer's mean position in its plane was held, since in a supercell one defect can make whole layers slide, as it couldn't in a large crystal. That near the conduction-band bottom, and at so high a charge, (−2/−3) may not lie in the gap at all, given the error of the correction for the cell's size. No sure result came of the search for a distortion that traps a hole at a charge of −2, so a lower state at a charge of −1 may have been missed.", "These further numbers aren't settled. By HSE06's own states, at 0, −1, −2, −3 and −4, (0/−1) lies 0.01 eV inside the valence band."], "on DD-RSH-CAM": ["Our DFT code then relaxed the perfect cell and seven of the defect's structures in DD-RSH-CAM, on the same lattice but without dispersion forces. The perfect cell's atoms moved by up to 0.02 Å, which gained 0.14 eV, and the defect's structures were given the same moves beforehand. The valence-band top and the gap of 1.38 eV are DD-RSH-CAM's by our DFT code for the crystal's own cell, whose atoms were relaxed likewise, but on a k-mesh and with its symmetry kept. That narrowed the gap by 0.11 eV. DD-RSH-CAM's share of exact exchange falls from 100% at short range to 8% at long range, which is the inverse of the crystal's electronic permittivity, and is half way between at 0.3 Å. Where a band edge is made of d levels whose shell isn't full, DD-RSH-CAM's gap can be far too wide: by 1 to 3 eV in the monoxides from MnO to NiO (Liu et al., 2020, J. Phys.: Condens. Matter 32, 015502). In our tests it is 0.7 eV too wide in TiO₂, whose shell is empty, and in LiCoO₂, whose cobalt has no moment, it is 6.5 eV where HSE06 gives 4.2.", "The study in r²SCAN has these doubts. At a charge of −3 the last electron lies on the host, is repelled by the defect, and is bound by less than the conduction-band bottom moves from r²SCAN to HSE06, so that charge isn't counted. At a charge of 0 the larger supercell gave no usable energy for its lowest state, so that charge's energy and levels aren't settled. That charge may be the lowest in mid-gap, so the energy there isn't settled. Whether a charge more negative than −2 is stable isn't known, since that turns on an energy that this method can't give. The hybrid started only from its structures, so a level beside a charge of 0 isn't settled here either.", "A charge of −3 isn't counted, since in r²SCAN the last carrier at −3 lies on the host, and is repelled by the defect.", "At each structure's end our DFT code searched for a lower electronic state, with the net spin free. The atoms were held in that search, so it can miss a state that is lower only once they have moved. At a charge of −2 the state that counts is that search's, with opposed moments and no net spin, and lies 0.04 eV below the state with no net spin from which the search began, which is part of its gain on relaxing. At a charge of −4 the state that counts is that search's, with opposed moments and no net spin, and lies 0.10 eV below the state with no net spin from which the search began, which is part of its gain on relaxing.", "With r²SCAN+rVV10, VASP also relaxed the states that are stable or nearly so in a larger supercell, of 114 atoms whose images lie 13.8 Å apart, and corrected them likewise. That changed their energies by −0.67 eV at −1, −0.74 eV at −2 and −0.70 eV at −3. In that cell they and the perfect crystal were last relaxed with four k-points in place of one, which by itself changed their energies by up to 0.01 eV. One more state was run in that cell, but at a charge of 0, a filled level lies too near an empty one there to be sure that it holds its electrons, so its energy is less sure. DD-RSH-CAM wasn't run in that cell, and its energies at those charges are given the same changes. Any other charge takes the change of the nearest one that was repeated.", "As the Fermi level rises through the gap, the defect's charge seems to go from 0 to −1, then −2, then −3. (0/−1) isn't settled, and came out 0.02 eV above the valence-band top and 1.35 eV below the conduction-band bottom. (−1/−2) lies 0.54 eV above the valence-band top and 0.84 eV below the conduction-band bottom. (−2/−3) isn't settled, and came out 1.25 eV above the valence-band top and 0.12 eV below the conduction-band bottom. No positive state was found to be stable in the gap.", "Counting from the valence-band top, the study from r²SCAN+rVV10's energies, in HSE06's gap of 1.5 eV, has (0/−1) at 0.19 eV; (−1/−2) at 0.66 eV; (−2/−3) at 1.36 eV. That puts (0/−1) 1.29 eV, (−1/−2) 0.82 eV and (−2/−3) 0.12 eV below HSE06's conduction-band bottom. Not all of that study's levels are settled.", "At a charge of −2, it has 6 S at 2.67 Å and 2 Mo at 3.24 Å, where Mo had 6 S at 2.39 Å and 2 Mo at 3.17 Å. At a charge of −1, with one unpaired electron and 85% of the atoms' spin on six Mo, it has 6 S at 2.68 Å and 2 Mo at 3.25 Å, where Mo had 6 S at 2.39 Å and 2 Mo at 3.17 Å. At a charge of −3, with one unpaired electron and 55% of the atoms' spin on four Mo, it has 6 S at 2.66 Å and 2 Mo at 3.23 Å, where Mo had 6 S at 2.39 Å and 2 Mo at 3.17 Å. At a charge of 0, it has 6 S at 2.63 to 2.78 Å, where Mo had 6 S at 2.39 Å, and lies 0.3 Å off the site.", "The defect's own relaxation in DD-RSH-CAM gained 0.02 eV at 0, 0.01 eV at −1, 0.05 eV at −2, 0.00 eV at −3 and 0.11 eV at −4.", "At a charge of −1 the defect can capture an electron from the conduction-band bottom, which frees 0.84 eV. The atoms then move, by 0.7 amu^½ Å in mass-weighted distance, and give 0.02 eV to phonons, so the emission peaks at 0.82 eV. They relax too little within the cell for the phonons' energy to be told from noise, but by a classical estimate the band is 0.08 eV wide at half its height at 300 K. As it came, that energy is 32 meV, for a Huang–Rhys factor of 0.6, which is only for information. The two states' parabolas cross 8.3 eV up, which is the classical barrier to capture without light. Any error in DD-RSH-CAM's gap passes into these energies. With so little relaxation the barrier can't be told from noise either. This hybrid's light, as it's calculated here, wasn't checked against measurement.", "Each layer's mean position in its plane was held, since in a supercell one defect can make whole layers slide, as it couldn't in a large crystal. No run was made at a positive charge, since the search stops where PBEsol shows no level of the defect's own for more holes, so such a state isn't ruled out. That near the conduction-band bottom, and at so high a charge, (−2/−3) may not lie in the gap at all, given the error of the correction for the cell's size. No sure result came of the search for a distortion that traps a hole at a charge of −2, so a lower state at a charge of −1 may have been missed.", "This Sr has no valence electron left to give once the defect's charge is −2, so at 0 the further holes are on the host's atoms."]}, "run_times": ["HSE06 single point, with a search for lower states, in our DFT code (54 atoms): 192 s on 8 vCPUs (AMD EPYC).", "HSE06 relaxation, with a search for lower states, in our DFT code (54 atoms): 106 s on 8 vCPUs (AMD EPYC).", "HSE06 band edges of the host in our DFT code (6 atoms): 6 s on 16 vCPUs (AMD EPYC).", "HSE06 relaxation of the host's own cell in our DFT code (6 atoms): 13 s on 8 vCPUs (AMD EPYC).", "HSE06 band edges of the host in our DFT code (6 atoms): 16 s on 8 vCPUs (Intel Xeon).", "HSE06 relaxation, with a search for lower states, in our DFT code, 7 runs (54 atoms): 23 to 43 s each on one H200.", "DD-RSH-CAM single point, with a search for lower states, in our DFT code (54 atoms): 242 s on 8 vCPUs (AMD EPYC).", "DD-RSH-CAM relaxation, with a search for lower states, in our DFT code (54 atoms): 112 s on 8 vCPUs (AMD EPYC).", "DD-RSH-CAM band edges of the host in our DFT code (6 atoms): 6 s on 16 vCPUs (AMD EPYC).", "DD-RSH-CAM relaxation of the host's own cell in our DFT code (6 atoms): 11 s on 8 vCPUs (AMD EPYC).", "DD-RSH-CAM band edges of the host in our DFT code (6 atoms): 17 s on 8 vCPUs (Intel Xeon).", "DD-RSH-CAM relaxation, with a search for lower states, in our DFT code, 7 runs (54 atoms): 33 to 59 s each on one H200.", "HSE06 single point, with a search for lower states, in our DFT code (54 atoms): 31 s on one H100.", "DD-RSH-CAM single point, with a search for lower states, in our DFT code (54 atoms): 24 s on one H100.", "HSE06 single point of a reference in our DFT code, 2 runs (1 atoms): 11 to 14 s each on 8 vCPUs (AMD EPYC, Intel Xeon).", "r²SCAN+rVV10 single point, with a search for lower states, in our DFT code, 5 runs (54 atoms): 63 to 376 s each on 8 vCPUs (AMD EPYC, Intel Xeon).", "r²SCAN+rVV10 single point of a reference in our DFT code, 2 runs (1 atoms): 4 to 8 s each on 8 vCPUs (AMD EPYC, Intel Xeon).", "G₀W₀ of the host in our DFT code (6 atoms): 5 s on 32 vCPUs (AMD EPYC).", "G₀W₀ of a doped supercell in our DFT code, 2 runs (54 atoms): 52 to 70 s each on 16 vCPUs (AMD EPYC, Intel Xeon)."]}